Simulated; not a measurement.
{"formula": "LaZrGe", "space_group": "P4/nmm", "property": "magnetic ground state among collinear orders", "method": {"name": "r²SCAN", "program": "dft", "known_error": "On metals with no moment on V to Ni or in an f shell in our tests, it told rightly whether a magnet has a net moment or is an antiferromagnet in 4 of 7, gave moments to 7 of 18 that have no magnetic order, and made weak magnets' moments several times too large. Its competing phases and elements may have used any of our builds. Put on one zero, their energies agreed within 0.13 meV per atom in nine of ten, but about one magnetic run in fifty ended in another state."}, "notes": ["The moments are spins alone, and a site's is that within a sphere whose radius is about 0.4 of its atom's shortest bond.", "r²SCAN can give a metal moments that are too large, or that the real one lacks, and can choose the wrong order."], "caution": "Some of these results are doubtful; see the notes after them.", "values": {"magnetic_order": "antiferromagnetic", "kind_of_order_is_decided_in_this_method": false, "net_moment_μB_per_formula_unit": 0.0, "site_moments_μB": {"La": [0.23, -0.23], "Zr": [0.31, -0.31]}, "list_of_orders": [{"order": "the ground state's order (spins opposed in none of the Zr–Zr pairs at 3.05 Å, half of the La–Zr pairs at 3.65 Å, none of the Zr–Zr pairs at 4.31 Å and all of the La–La pairs at 6.63 Å)", "energy_meV_per_magnetic_atom": -3.2}, {"order": "parallel spins", "energy_meV_per_magnetic_atom": 0}, {"order": "La opposed to Zr (spins opposed in none of the Zr–Zr pairs at 3.05 Å, all of the La–Zr pairs at 3.65 Å, none of the Zr–Zr pairs at 4.31 Å and none of the La–La pairs at 6.63 Å)", "energy_meV_per_magnetic_atom": 1.2}]}, "structure": {"origin_choice": 2, "cell": {"a": 4.315, "c": 8.367}, "sites": [["La", "2c", 0.25, 0.25, 0.3523], ["Zr", "2a", 0.75, 0.25, 0], ["Ge", "2c", 0.25, 0.25, 0.7674]], "relaxed_in": "r²SCAN", "starting_structure": "a calculated one from the Alexandria database"}, "ground_state": {"method": "r²SCAN", "program": "dft", "energy_above_hull_meV_per_atom": 41}, "notes_on_the_results": {"notes": ["By their coarse meshes of k-points, the list's energies can be several meV off.", "The magnetic order is undecided, since the lowest states are too close to rank with confidence. One of them has a net moment of 1.1 μB per formula unit, and the values are for another. Spins are parallel out to 3.05 Å, and opposed in half of the La–Zr pairs at 3.65 Å and in none of the La–La pairs at 3.93 Å. The spins form (001) layers 2.5 to 2.9 Å apart, three up and three down.", "This is the lowest state found from 14 collinear starts. The list's distances and energies, per La or Zr atom, are from rougher runs with fewer k-points, on the structure relaxed from parallel spins. With the two compared states relaxed and with the full k-points, this state lies 3.4 meV per La or Zr atom below parallel spins. The list leaves out further states, from +5.7 up."]}}